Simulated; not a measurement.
{"material": "amorphous SiO₂/largely crystalline HfO₂ with an oxide layer of 75% Nb and 25% Be", "family": "dipole layers between amorphous silica and largely crystalline hafnia", "design": {"dopant": "Nb", "codopant": "Be", "share": 25}, "added_cations_1e14_per_cm2": {"Be": 1.81, "Nb": 5.44}, "method": "Learned potentials made this structure. NEP89 quenched the two films, and PET-MAD relaxed them, and then, with every mass set to 25 u, melted the middle of the stack at 5000 K, held it at 3200 K for 4.5 ps, cooled it to 1400 K in 9 ps and then to 100 K, and relaxed it. r²SCAN at 500 eV (PAW, Γ point, dipole correction) then relaxed it for up to 12 steps, towards 0.12 eV/Å. Atoms tagged 0 stayed where the potentials put them, and those tagged 2 moved as one body. The undoped stacks' and crystalline oxides' values were calculated beforehand in the DFT code, with the same PAW files. A threshold shift is the vacuum step of a blank, which is the same stack with a layer of HfO₂, less this stack's.", "check_against_measurements": "This method missed its check: for six elements, differences between mean shifts were 0.32 V off, where 0.25 was allowed and predicting no change gives 0.44. That supports a large change's direction, and not its size. The other quantities are unchecked. No measured shift was compared for Be. No measured shift was compared for Nb.", "limits": "There is no silicon channel, gate metal or fixed charge, and the layer was put at the interface by hand. The potentials have no explicit long-range electrostatics. PET-MAD's energies favour large dipoles more than r²SCAN's do, so it probably exaggerates differences between layers. The slab's free faces can set its gap. The melt's height is fixed by an assumed volume for each oxide, which the added thickness mostly repeats.", "note": "This is one small glass. Its step scatters from glass to glass by 0.6 to 1.2 V, depending on the layer, so only the mean of many is a prediction. A state's shares are as the DFT code divides it among the atoms, and another division would give other shares.", "zero_of_the_shifts": "The blank only adds HfO₂ to HfO₂, which should shift nothing, yet its vacuum step lies 0.26 ± 0.05 V from that of the stack with no layer, for an unknown cause. So the zero of these shifts is unsure by about that much, and those from the blank were mostly more negative than the measured ones. This layer's mean shift is negative from the blank and positive from the stack with no layer, so the calculation doesn't show which way it moves a threshold.", "threshold_shift_of_all_cells_V": {"mean": -0.161, "standard_error": 0.064, "cells": 128, "mean_from_the_stack_with_no_layer": 0.104}, "r2SCAN": {"vacuum_step_hafnia_less_silica_eV": 0.422, "slab_gap_eV": 1.832, "highest_filled_state_shares": {"O": 0.96, "Si": 0.0, "Hf": 0.04, "Be": 0.0, "Nb": 0.0}, "lowest_empty_state_shares": {"O": 0.34, "Si": 0.01, "Hf": 0.01, "Be": 0.0, "Nb": 0.64}, "threshold_shift_V": -2.808, "largest_force_left_eV_per_angstrom": 0.327, "dopants": {"Be": {"effective_coordination_number": 3.48, "oxygen_bond_angstrom": 1.596, "share_of_its_oxygens_on_Si": 0.29, "share_of_its_oxygens_on_Hf": 1.0}, "Nb": {"effective_coordination_number": 4.56, "oxygen_bond_angstrom": 1.9, "share_of_its_oxygens_on_Si": 0.36, "share_of_its_oxygens_on_Hf": 0.48}}, "Si_O_Si_bridges": 39, "oxygens_on_one_Si": 18, "O_O_bonds": 0}, "structure_from_the_learned_potentials": {"cell_angstrom": [10.5, 10.5, 29.0], "elements": "O Si Si Si O O O Si O O O Si Si O Si O Si Si Si O Si O O Si O O O Si Si O O O O O Si O O Si O O Si O O O O Si O O Si O O O O Si O Si O O O Si Si O O Si O O O O O O O O Hf O O Hf O O O O Hf O O Hf Hf O Hf O O O Hf O Hf O O O O O Hf O Hf O O O Hf O O Hf O O Hf Hf O O Hf O O O O Hf Hf O O O O Hf O Hf O O Hf O O O Hf O O O Hf O Hf O O Hf O O Be O O O O O O O O O Nb Be O Nb O Nb O O Nb Nb O O Nb", "tags": "1110001111100100011011100101100111000101100000110010101100000111001000012121221112122112221111122121211122121111212222112211112222121122222211211111111111111111111111111", "positions_angstrom": [[4.14, 7.65, 13.438], [6.061, 5.95, 16.125], [6.411, 7.363, 8.979], [1.159, 3.825, 5.813], [6.919, 7.622, 5.829], [6.469, 1.469, 6.05], [10.121, 4.069, 9.71], [0.098, 2.752, 10.578], [0.949, 3.32, 17.985], [7.834, 0.872, 11.108], [2.871, 5.487, 11.474], [8.874, 3.632, 6.138], [10.361, 4.846, 8.314], [6.172, 4.852, 17.325], [3.841, 4.795, 5.617], [1.033, 4.197, 7.4], [7.846, 0.888, 6.727], [7.138, 1.323, 9.698], [4.722, 9.873, 9.72], [4.77, 3.497, 5.218], [6.749, 8.928, 16.39], [10.25, 1.303, 9.904], [5.488, 8.973, 15.393], [8.081, 8.376, 6.712], [1.217, 0.791, 8.05], [8.534, 1.145, 13.711], [1.856, 8.238, 7.23], [4.119, 8.86, 14.57], [0.515, 0.002, 9.232], [8.982, 2.022, 6.432], [10.392, 9.069, 8.682], [0.526, 6.646, 12.517], [5.516, 8.442, 9.781], [4.541, 6.462, 16.118], [2.26, 1.358, 6.947], [3.602, 4.779, 7.216], [3.718, 9.927, 8.44], [8.32, 1.851, 12.328], [2.317, 4.683, 5.024], [7.204, 2.983, 9.857], [3.069, 3.878, 11.127], [7.567, 8.204, 8.272], [1.594, 2.268, 5.798], [10.159, 4.002, 5.187], [4.715, 6.122, 5.295], [6.066, 3.047, 6.101], [2.86, 8.514, 15.564], [5.645, 0.704, 9.672], [0.318, 7.854, 7.706], [0.245, 6.421, 8.479], [1.52, 9.991, 10.337], [8.157, 9.908, 6.171], [6.421, 9.872, 17.703], [4.162, 3.597, 8.158], [9.604, 2.757, 11.859], [5.526, 4.621, 18.893], [7.372, 3.883, 5.576], [3.384, 2.216, 7.759], [7.768, 0.681, 8.313], [3.17, 9.232, 7.064], [5.41, 7.195, 6.305], [3.967, 3.84, 9.752], [7.066, 6.144, 9.83], [2.426, 10.051, 11.647], [5.585, 6.609, 7.82], [2.811, 0.039, 6.17], [1.657, 3.107, 10.867], [9.612, 7.793, 6.585], [8.996, 4.578, 7.461], [4.389, 8.449, 6.373], [5.712, 3.369, 7.673], [7.014, 7.252, 16.488], [4.174, 10.405, 23.547], [4.077, 8.79, 19.616], [5.647, 10.406, 22.162], [3.442, 7.003, 19.979], [2.882, 8.663, 23.919], [8.167, 6.905, 21.968], [9.652, 10.331, 19.55], [0.438, 8.253, 16.976], [4.132, 2.342, 17.138], [8.17, 3.406, 21.969], [9.142, 2.919, 19.249], [4.174, 3.406, 23.55], [6.758, 5.159, 22.454], [3.909, 0.998, 18.506], [2.933, 10.393, 19.797], [5.642, 6.907, 22.16], [0.075, 1.656, 23.97], [0.075, 8.657, 23.972], [9.184, 0.681, 15.517], [8.294, 1.121, 17.563], [0.119, 8.66, 18.965], [1.468, 10.171, 18.316], [2.964, 4.175, 16.328], [2.921, 10.407, 21.961], [5.322, 8.655, 23.975], [1.611, 8.537, 20.308], [9.426, 3.406, 23.55], [0.348, 1.295, 16.715], [1.508, 5.16, 22.448], [8.717, 5.184, 17.27], [0.724, 5.528, 16.547], [2.288, 5.983, 14.329], [1.512, 1.658, 22.447], [0.39, 6.909, 22.157], [6.91, 4.01, 19.488], [6.762, 1.656, 22.455], [1.959, 5.368, 20.366], [10.299, 4.467, 14.223], [0.49, 3.432, 15.932], [7.632, 10.238, 19.695], [5.646, 3.407, 22.163], [0.222, 10.128, 14.845], [1.511, 8.658, 22.445], [0.395, 10.408, 22.156], [0.073, 5.158, 23.973], [5.32, 5.157, 23.976], [10.222, 6.606, 18.895], [7.921, 3.304, 17.613], [9.424, 6.907, 23.55], [8.172, 10.4, 21.969], [8.002, 9.595, 15.661], [2.556, 6.482, 18.117], [6.344, 5.156, 14.743], [1.53, 9.929, 16.238], [2.919, 3.408, 21.966], [9.429, 10.404, 23.549], [8.133, 5.159, 23.923], [8.135, 1.658, 23.924], [5.566, 3.793, 13.506], [2.879, 5.162, 23.919], [6.848, 8.72, 20.406], [5.084, 5.966, 19.605], [6.76, 8.657, 22.453], [2.915, 6.916, 21.964], [0.394, 3.409, 22.157], [2.883, 1.659, 23.918], [4.171, 6.908, 23.548], [5.323, 1.656, 23.976], [0.138, 1.545, 18.805], [9.245, 6.98, 14.989], [8.133, 8.656, 23.926], [1.038, 5.18, 18.717], [1.584, 2.6, 14.467], [7.087, 1.572, 20.327], [7.903, 2.981, 20.335], [1.495, 1.47, 20.231], [8.377, 5.418, 12.136], [7.114, 2.987, 12.561], [4.635, 2.563, 14.769], [5.635, 4.942, 11.785], [2.937, 0.999, 15.937], [2.121, 0.903, 12.461], [9.047, 2.903, 15.93], [3.785, 3.186, 12.451], [7.184, 4.617, 10.918], [6.806, 0.832, 17.338], [3.903, 10.306, 13.874], [9.649, 5.934, 13.495], [2.025, 8.678, 12.397], [2.701, 5.968, 16.206], [4.273, 3.676, 18.619], [6.14, 2.18, 17.062], [9.309, 6.931, 16.983], [2.507, 6.882, 12.717], [3.946, 9.957, 11.117], [8.658, 8.287, 18.08], [3.062, 1.593, 14.015]]}, "structure_after_r2SCAN": {"cell_angstrom": [10.5, 10.5, 29.0], "elements": "O Si Si Si O O O Si O O O Si Si O Si O Si Si Si O Si O O Si O O O Si Si O O O O O Si O O Si O O Si O O O O Si O O Si O O O O Si O Si O O O Si Si O O Si O O O O O O O O Hf O O Hf O O O O Hf O O Hf Hf O Hf O O O Hf O Hf O O O O O Hf O Hf O O O Hf O O Hf O O Hf Hf O O Hf O O O O Hf Hf O O O O Hf O Hf O O Hf O O O Hf O O O Hf O Hf O O Hf O O Be O O O O O O O O O Nb Be O Nb O Nb O O Nb Nb O O Nb", "tags": "1110001111100100011011100101100111000101100000110010101100000111001000012121221112122112221111122121211122121111212222112211112222121122222211211111111111111111111111111", "positions_angstrom": [[4.267, 7.086, 13.552], [5.821, 5.265, 16.374], [6.42, 7.338, 8.996], [1.159, 3.825, 5.813], [6.919, 7.622, 5.829], [6.469, 1.469, 6.05], [10.163, 4.02, 9.704], [0.066, 2.65, 10.549], [0.778, 2.453, 18.011], [7.841, 0.73, 11.078], [2.715, 5.202, 11.58], [8.874, 3.632, 6.138], [10.361, 4.846, 8.314], [6.048, 4.101, 17.511], [3.841, 4.795, 5.617], [1.033, 4.197, 7.4], [7.846, 0.888, 6.727], [7.139, 1.275, 9.714], [4.722, 9.85, 9.724], [4.77, 3.497, 5.218], [6.474, 8.25, 16.609], [10.185, 1.236, 9.842], [5.056, 8.276, 15.865], [8.081, 8.376, 6.712], [1.217, 0.791, 8.05], [8.622, 0.746, 13.64], [1.856, 8.238, 7.23], [4.038, 8.301, 14.637], [0.53, -0.026, 9.237], [8.982, 2.022, 6.432], [10.392, 9.069, 8.682], [0.612, 6.351, 13.216], [5.521, 8.425, 9.775], [4.331, 5.811, 16.563], [2.26, 1.358, 6.947], [3.602, 4.779, 7.216], [3.718, 9.927, 8.44], [8.348, 1.626, 12.354], [2.317, 4.683, 5.024], [7.191, 2.928, 9.905], [3.043, 3.658, 11.103], [7.567, 8.204, 8.272], [1.594, 2.268, 5.798], [10.159, 4.002, 5.187], [4.715, 6.122, 5.295], [6.066, 3.047, 6.101], [2.52, 7.958, 15.142], [5.635, 0.683, 9.672], [0.318, 7.854, 7.706], [0.245, 6.421, 8.479], [1.481, 9.929, 10.379], [8.157, 9.908, 6.171], [6.313, 9.149, 17.968], [4.162, 3.597, 8.158], [9.601, 2.585, 11.852], [5.415, 3.791, 19.073], [7.372, 3.883, 5.576], [3.384, 2.216, 7.759], [7.768, 0.681, 8.313], [3.17, 9.232, 7.064], [5.41, 7.195, 6.305], [3.932, 3.84, 9.732], [7.014, 6.111, 9.889], [2.432, 9.668, 11.636], [5.585, 6.609, 7.82], [2.811, 0.039, 6.17], [1.65, 2.855, 10.825], [9.612, 7.793, 6.585], [8.996, 4.578, 7.461], [4.389, 8.449, 6.373], [5.712, 3.369, 7.673], [6.809, 6.578, 16.687], [3.952, 9.442, 23.673], [3.818, 7.832, 19.694], [5.424, 9.443, 22.288], [3.197, 6.047, 20.095], [2.659, 7.7, 24.045], [7.944, 5.942, 22.093], [9.499, 9.512, 19.665], [0.202, 7.436, 17.002], [4.037, 1.429, 17.459], [7.947, 2.442, 22.094], [9.019, 2.11, 19.387], [3.952, 2.443, 23.675], [6.536, 4.196, 22.579], [3.778, 0.08, 18.764], [2.718, 9.445, 19.952], [5.419, 5.944, 22.285], [-0.147, 0.692, 24.096], [-0.148, 7.694, 24.098], [8.911, -0.002, 15.485], [8.25, 0.389, 17.631], [-0.02, 7.894, 19.043], [1.312, 9.322, 18.327], [3.09, 3.195, 16.49], [2.698, 9.444, 22.087], [5.1, 7.692, 24.101], [1.39, 7.643, 20.413], [9.204, 2.442, 23.676], [0.159, 0.46, 16.664], [1.285, 4.197, 22.574], [8.637, 4.394, 17.433], [0.721, 4.606, 16.554], [2.625, 5.149, 14.423], [1.289, 0.695, 22.572], [0.168, 5.946, 22.283], [6.798, 3.171, 19.647], [6.539, 0.693, 22.581], [1.645, 4.42, 20.456], [10.125, 3.829, 14.291], [0.275, 2.621, 15.963], [7.475, 9.295, 19.904], [5.424, 2.444, 22.288], [-0.191, 9.25, 14.889], [1.288, 7.695, 22.571], [0.173, 9.444, 22.282], [-0.15, 4.194, 24.098], [5.097, 4.194, 24.101], [10.049, 5.87, 18.927], [7.798, 2.533, 17.762], [9.202, 5.944, 23.675], [7.95, 9.437, 22.095], [7.533, 9.056, 15.707], [2.345, 5.501, 18.254], [6.054, 4.587, 14.93], [1.205, 9.111, 16.206], [2.696, 2.445, 22.091], [9.207, 9.441, 23.674], [7.91, 4.196, 24.049], [7.913, 0.695, 24.05], [5.451, 3.36, 13.478], [2.656, 4.199, 24.044], [6.652, 7.764, 20.529], [4.899, 5.096, 19.793], [6.537, 7.693, 22.578], [2.692, 5.953, 22.089], [0.171, 2.446, 22.283], [2.66, 0.696, 24.044], [3.949, 5.945, 23.674], [5.1, 0.693, 24.101], [-0.043, 0.699, 18.852], [8.929, 6.257, 15.184], [7.91, 7.693, 24.051], [0.758, 4.321, 18.797], [1.543, 1.957, 14.61], [6.924, 0.672, 20.428], [7.74, 2.071, 20.486], [1.264, 0.532, 20.315], [8.485, 5.211, 12.145], [7.143, 2.734, 12.653], [4.626, 1.93, 14.583], [5.691, 4.793, 11.931], [2.836, 0.176, 16.043], [2.046, 0.25, 12.754], [8.83, 2.172, 15.988], [3.855, 2.911, 12.272], [7.174, 4.557, 10.978], [6.774, 0.057, 17.519], [4.093, 9.737, 13.934], [9.615, 5.412, 13.703], [2.249, 8.12, 12.086], [2.657, 4.922, 16.299], [4.204, 2.777, 18.866], [6.016, 1.356, 17.217], [9.026, 6.222, 17.164], [2.541, 6.456, 12.963], [3.932, 9.92, 11.109], [8.446, 7.607, 18.244], [3.06, 0.896, 14.263]]}, "run_times": ["melt and quench of 2 cells with the learned potential PET-MAD, 64 runs (169 atoms): 3,645 to 6,798 s each on 4 vCPUs (AMD EPYC).", "r²SCAN relaxation, 128 runs (169 atoms): 113 to 1,267 s each on 16 vCPUs (AMD EPYC, Intel Xeon).", "HSE06 single point, 4 runs (169 atoms): 490 to 841 s each on 16 vCPUs (AMD EPYC, Intel Xeon)."]}